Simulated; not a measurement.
{"material": "amorphous Si₆₂Na₂₅Al₁₃ oxide", "family": "silicate glasses and oxynitrides", "design": {"base": "Si", "second": "Al", "second_percent": 13, "third": "Na", "third_percent": 25, "fourth": null, "fourth_percent": 0, "nitrogen": 0}, "nominal_atomic_percent": {"Al": 5.08, "Na": 9.77, "O": 60.94, "Si": 24.22}, "method": "One cell of this glass, which learned potentials quenched from the melt and DFT then relaxed. One cell's values scatter about the glass's. Springs kept the hot anions from pairing. So fast a quench leaves more disorder than a real glass has, and the composition may really crystallise or unmix. VASP then calculated the cells in r²SCAN+rVV10 at one k-point, without spin. A cell counts as relaxed if no force is over 0.15 eV/Å. A learned potential proposes how the ions follow a strain or a field, and directions in which it slides are pinned. That can leave one cell's modulus a fifth too high. The moduli are Voigt's averages, an upper bound. Neighbours are counted within 1.32 times the cation's usual distance to its three nearest anions, and their means are over the cations. The mean bond length averages each kind of bond's median. The formation energy is from the elements' crystals and molecules, whose runs had their own cutoff and k-meshes, with no correction. The electrons' responses are plain r²SCAN's. The spectrum is of independent electrons on a finer mesh, with the empty bands raised by HSE06's shift. Tauc's line is fitted where α is 30,000 to 200,000 per cm, and no gap is given where it ends well below the cells' lowest transitions. The index is at 633 nm, from ε∞ in a finite field, with that spectrum's dispersion.", "check_against_measurements": {"summary": "Against measurements on dense films and bulk glasses of oxides and oxynitrides, this method's mean error, and its root-mean-square error in a change, were: density 1% low and 5% (45 cases); Young's modulus 18% low and 21% (29 cases); index 1% high and 3% (34 cases); dielectric constant κ 3% low and 37% (76 cases); Tauc gap 13% low and 23% (31 cases, and 1 with no value). Over amorphous materials of all sorts, they were 1% high and 2% for 50 bond lengths, and 1% high and 13% for 53 coordination numbers. No formation energy or thermal conductivity was compared.", "properties": {"density": {"bar": "met", "least_change_taken_as_resolved": "12%"}, "Young's modulus": {"bar": "missed, with an error in a change of 21% (23% among films), against a bar of 11% and 64% for predicting no change", "least_change_taken_as_resolved": "26%"}, "refractive index": {"bar": "missed, with an error in a change of 4.1% among films, against a bar of 3.5% and 19% for predicting no change", "least_change_taken_as_resolved": "7%"}, "dielectric constant κ": {"bar": "missed, with an error in a change of 37% (45% among films), against a bar of 15% and 90% for predicting no change", "least_change_taken_as_resolved": "57%"}, "Tauc gap": {"bar": "missed, with an error in a change of 23%, against a bar of 9% and 39% for predicting no change", "least_change_taken_as_resolved": "26%"}, "mean bond length": {"bar": "missed, with an error in a change of 2.7% among films, against a bar of 2% and 22% for predicting no change", "least_change_taken_as_resolved": "4%"}, "mean coordination number": {"bar": "missed, with an error in a change of 13% (15% among films), against a bar of 10% and 69% for predicting no change", "least_change_taken_as_resolved": "17%"}}}, "atoms_in_the_cell": {"Al": 5, "Na": 9, "O": 60, "Si": 24}, "density_g_per_cm3": 2.454, "youngs_modulus_gpa": 64.207, "mean_coordination": 4.289, "mean_bond_length_angstrom": 1.865, "formation_energy_ev_per_atom": -2.893, "static_dielectric_constant": 5.827, "refractive_index": 1.509, "tauc_gap_ev": 5.859, "bulk_modulus_gpa": 41.83, "shear_modulus_gpa": 25.803, "electronic_dielectric_constant": 2.248, "hse06_gap_between_levels_at_gamma_ev": 5.558, "failures": [], "structure_from_the_learned_potential": {"cubic_cell_side_angstrom": 11.075, "positions_angstrom": {"Al": [[4.401, 0.221, 6.493], [9.07, 9.592, 5.872], [10.463, 9.96, 8.316], [7.277, 5.067, 7.741], [1.709, 9.702, 7.153]], "Na": [[4.296, 10.264, 9.255], [1.729, 7.213, 9.393], [3.107, 9.377, 4.1], [0.094, 5.062, 1.701], [6.099, 6.91, 5.219], [3.414, 6.238, 2.968], [2.342, 2.119, 4.472], [11.062, 9.389, 0.452], [6.805, 7.633, 9.342]], "O": [[6.146, 4.468, 2.745], [3.558, 4.765, 1.1], [7.411, 4.227, 6.25], [3.976, 3.077, 3.1], [0.46, 0.04, 7.284], [9.369, 2.374, 10.574], [8.726, 2.799, 4.417], [7.286, 10.071, 5.801], [10.089, 10.886, 9.827], [10.948, 6.895, 3.592], [3.886, 7.134, 4.98], [3.565, 4.035, 7.828], [7.905, 4.255, 9.149], [0.929, 9.147, 8.67], [7.719, 3.847, 0.709], [6.8, 8.321, 1.216], [6.111, 8.777, 3.715], [3.852, 5.868, 9.757], [10.402, 6.511, 8.737], [3.628, 1.807, 6.461], [5.018, 3.577, 10.324], [10.779, 4.309, 4.109], [11.032, 2.418, 5.839], [4.167, 8.034, 1.983], [8.696, 7.28, 10.716], [9.928, 8.515, 7.12], [9.881, 4.917, 10.787], [0.016, 9.667, 3.145], [6.43, 9.687, 9.816], [7.677, 1.6, 6.484], [9.058, 8.411, 4.554], [3.038, 6.552, 7.443], [9.964, 1.898, 8.154], [6.11, 2.646, 4.64], [1.641, 5.799, 5.225], [10.246, 6.047, 6.094], [7.56, 0.223, 0.679], [5.363, 10.414, 1.821], [1.441, 2.469, 7.857], [1.552, 3.519, 2.264], [3.364, 2.162, 0.676], [10.88, 1.5, 3.469], [9.419, 8.315, 1.914], [1.698, 8.334, 6.021], [1.657, 11.061, 4.658], [8.777, 10.496, 7.541], [3.327, 10.214, 7.287], [5.911, 5.73, 0.407], [5.421, 0.93, 10.544], [5.634, 5.742, 7.858], [5.807, 0.158, 7.567], [8.004, 6.14, 1.955], [3.523, 1.741, 9.131], [4.951, 10.836, 4.885], [0.279, 7.05, 0.08], [10.028, 10.842, 5.18], [6.066, 1.926, 2.062], [7.256, 0.047, 3.408], [8.094, 6.627, 7.519], [7.715, 0.903, 9.192]], "Si": [[5.513, 8.795, 2.131], [6.367, 10.22, 4.448], [2.603, 7.003, 5.89], [3.048, 2.509, 7.774], [9.344, 1.199, 9.475], [4.347, 2.105, 10.466], [7.5, 2.836, 5.482], [6.592, 0.404, 1.969], [10.134, 6.479, 10.351], [6.951, 5.023, 1.463], [8.69, 3.841, 10.477], [6.785, 0.045, 10.305], [0.159, 11.041, 4.145], [9.672, 6.918, 7.334], [10.137, 8.341, 3.388], [0.079, 5.761, 4.787], [8.203, 7.568, 1.189], [7.371, 0.209, 7.232], [0.19, 1.656, 7.237], [5.592, 2.988, 3.172], [4.073, 5.519, 8.142], [2.996, 3.333, 1.765], [4.565, 5.011, 10.936], [10.34, 2.729, 4.406]]}}, "structure_relaxed_by_dft": {"cubic_cell_side_angstrom": 11.017, "positions_angstrom": {"Al": [[4.381, 0.225, 6.437], [9.025, 9.525, 5.853], [10.42, 9.903, 8.281], [7.238, 5.046, 7.722], [1.705, 9.647, 7.102]], "Na": [[4.273, 10.152, 9.191], [1.742, 7.174, 9.381], [3.084, 9.344, 4.061], [0.156, 5.078, 1.703], [6.175, 6.922, 5.255], [3.496, 6.142, 3.015], [2.291, 2.164, 4.467], [10.988, 9.397, 0.478], [6.785, 7.568, 9.267]], "O": [[6.08, 4.455, 2.775], [3.494, 4.712, 1.114], [7.343, 4.201, 6.237], [3.92, 3.037, 3.099], [0.475, 0.049, 7.244], [9.314, 2.349, 10.556], [8.64, 2.825, 4.347], [7.246, 9.985, 5.79], [10.04, 10.817, 9.792], [10.897, 6.856, 3.54], [3.938, 7.109, 4.989], [3.565, 4.039, 7.762], [7.868, 4.244, 9.132], [0.947, 9.095, 8.622], [7.675, 3.834, 0.75], [6.735, 8.291, 1.162], [6.102, 8.707, 3.676], [3.787, 5.846, 9.731], [10.372, 6.45, 8.704], [3.615, 1.808, 6.394], [4.976, 3.556, 10.284], [10.724, 4.292, 4.057], [10.927, 2.393, 5.766], [4.112, 7.978, 1.979], [8.648, 7.229, 10.651], [9.903, 8.463, 7.089], [9.856, 4.885, 10.773], [0.036, 9.606, 3.112], [6.418, 9.62, 9.713], [7.69, 1.581, 6.436], [9.008, 8.342, 4.54], [3.0, 6.551, 7.417], [9.927, 1.908, 8.13], [6.042, 2.599, 4.645], [1.68, 5.77, 5.148], [10.243, 6.0, 6.067], [7.524, 0.215, 0.66], [5.315, 10.366, 1.817], [1.429, 2.509, 7.751], [1.484, 3.418, 2.262], [3.324, 2.109, 0.672], [10.757, 1.47, 3.396], [9.341, 8.317, 1.896], [1.683, 8.303, 5.939], [1.652, 0.032, 4.609], [8.751, 10.43, 7.51], [3.325, 10.143, 7.221], [5.853, 5.709, 0.434], [5.377, 0.901, 10.473], [5.613, 5.755, 7.869], [5.773, 0.194, 7.523], [7.943, 6.137, 1.983], [3.478, 1.741, 9.064], [4.929, 10.766, 4.839], [0.292, 7.04, 0.114], [9.978, 10.767, 5.144], [6.031, 1.923, 2.05], [7.243, 0.035, 3.388], [8.067, 6.593, 7.463], [7.675, 0.902, 9.118]], "Si": [[5.463, 8.742, 2.11], [6.349, 10.145, 4.424], [2.616, 6.983, 5.845], [3.037, 2.519, 7.703], [9.305, 1.195, 9.442], [4.307, 2.079, 10.403], [7.448, 2.819, 5.452], [6.56, 0.4, 1.957], [10.102, 6.443, 10.318], [6.896, 5.008, 1.497], [8.649, 3.824, 10.464], [6.746, 0.034, 10.232], [0.153, 10.988, 4.095], [9.652, 6.867, 7.299], [10.081, 8.296, 3.36], [0.104, 5.729, 4.738], [8.14, 7.544, 1.173], [7.347, 0.219, 7.225], [0.182, 1.66, 7.172], [5.536, 2.96, 3.177], [4.044, 5.524, 8.114], [2.936, 3.269, 1.765], [4.511, 4.985, 10.904], [10.254, 2.718, 4.323]]}}, "run_times": ["melt and quench on the learned potential PET-MAD-S 1.6 (with VASP's single points, to correct its pressure), 6 runs (97 to 104 atoms): 5,758 to 8,259 s each on 4 vCPUs (AMD EPYC).", "r²SCAN+rVV10 relaxation in VASP, 6 runs (97 to 104 atoms): 707 to 5,984 s each on 16 vCPUs (AMD EPYC, Intel Xeon).", "r²SCAN response to a field in VASP, 4 runs (98 to 104 atoms): 1,152 to 1,561 s each on 16 vCPUs (AMD EPYC).", "r²SCAN+rVV10 force constants in VASP, 4 runs (98 to 104 atoms): 1,080 to 1,692 s each on 16 vCPUs (AMD EPYC).", "r²SCAN+rVV10 elastic constants in VASP, 6 runs (97 to 104 atoms): 1,643 to 2,163 s each on 16 vCPUs (AMD EPYC, Intel Xeon).", "HSE06 levels in VASP, 4 runs (98 to 104 atoms): 97 to 210 s each on 16 vCPUs (AMD EPYC, Intel Xeon).", "r²SCAN optical spectrum in VASP, 4 runs (98 to 104 atoms): 419 to 712 s each on 16 vCPUs (AMD EPYC, Intel Xeon).", "r²SCAN response to a field in VASP (again, by damped steps, as the Born charges had missed their sum rule), 2 runs (98 to 102 atoms): 1,530 to 2,074 s each on 16 vCPUs (AMD EPYC)."]}